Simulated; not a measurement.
{"formula": "LiGdPo2", "space_group": "R-3m", "property": "magnetic ground state among collinear orders", "method": {"name": "r²SCAN+rVV10", "program": "dft", "known_error": "On compounds whose moments are Gd's in our tests, it told rightly whether a magnet has a net moment or is an antiferromagnet in 74 of 88, and gave a net moment to 14 of the 68 antiferromagnets."}, "notes": ["The moments are spins alone, and a site's is that within a sphere whose radius is about 0.4 of its atom's shortest bond.", "The values with spin–orbit coupling rest on a further run, with no atom moved and the spins started along c. All the others leave it out.", "Nearly all the compounds of Po from which the hull is built are copies of like elements' compounds, so a missing competing phase is likelier than usual.", "The ground state's two gaps alone don't show whether spin–orbit coupling has inverted the bands.", "Without spin–orbit coupling, the gap in r²SCAN+rVV10 of a compound of Pb, Bi or Po can be far wider than the real one, as it is in PbTe and Bi₂Te₃.", "With spin–orbit coupling a gap in r²SCAN+rVV10 is usually too narrow, unless the bands are inverted, so it needn't be nearer the real one than the gap without.", "The nearest spins form triangles, whose three spins can't all be opposed. So a non-collinear order, which this search leaves out, may be lower."], "caution": "Some of these results are doubtful; see the notes after them.", "structure": {"cell": {"a": 4.455, "c": 21.618}, "sites": [["Li", "3a", 0, 0, 0], ["Gd", "3b", 0, 0, 0.5], ["Po", "6c", 0, 0, 0.2532]], "relaxed_in": "r²SCAN+rVV10", "starting_structure": "a guess, made by putting other elements into another crystal's structure, with its cell estimated from like compounds, by learned potentials and a fit to DFT's volumes"}, "values": {"magnetic_order": "antiferromagnetic", "kind_of_order_is_decided_in_this_method": true, "net_moment_μB_per_formula_unit": 0.0, "site_moments_μB": {"Gd": [7.05, -7.05]}, "with_spin_orbit": {"sizes_of_spin_moments_μB": {"Gd": 7.01}}, "without_it_on_the_same_k_points": {"sizes_of_spin_moments_μB": {"Gd": 7.04}}, "list_of_orders": [{"order": "the ground state's order (spins opposed in 2/3 of the Gd–Gd pairs at 4.46 Å and 1/3 at 7.65 Å)", "energy_meV_per_magnetic_atom": -1.7}, {"order": "spins opposed in 2/3 of the Gd–Gd pairs at 4.46 Å and 2/3 at 7.65 Å", "energy_meV_per_magnetic_atom": -1.5}, {"order": "spins opposed in none of the Gd–Gd pairs at 4.46 Å and all at 7.65 Å", "energy_meV_per_magnetic_atom": -1.3}, {"order": "parallel spins", "energy_meV_per_magnetic_atom": 0}]}, "ground_state": {"method": "r²SCAN+rVV10", "program": "dft", "energy_above_hull_meV_per_atom": 0}, "notes_on_the_results": {"notes": ["By their coarse meshes of k-points, the list's energies can be several meV off.", "Spins are opposed in 2/3 of the Gd–Gd pairs at 4.46 Å. The spins form alternating (101) layers, 3.8 Å apart.", "This is the lowest state found from four collinear starts. The list's distances and energies, per Gd, are from rougher runs with fewer k-points, on the structure relaxed from parallel spins. With the full k-points, and relaxed only where that promised a gain, this state lies 1.4 meV per Gd below parallel spins. Relaxing this order promised next to no gain, so its structure is the one to which the parallel start relaxed."]}}